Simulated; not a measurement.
{"film": "amorphous In–Zn oxide (In:Zn = 5:1)", "defect": "one added H", "method": "Plane-wave PAW DFT in VASP 6.6.1, with the potentials In_d, Ga_d_GW, Zn, O and H, at 450 eV, in a periodic amorphous cell of about 72 metal atoms, made self-consistent at the one k-point (¼, ¼, ¼). Each run begins with a rough one in PBEsol, which in a charged cell gives a BRMIX warning, as it starts from neutral atoms. Every run is a single point at a structure that r²SCAN relaxed in our DFT code, in a cell that a learned potential had quenched. A defect's structure is a minimum from a search about one site. It needn't be the lowest there, nor its charge the stable one. The cell has one defect for about 100 O, and a uniform background cancels any charge. Its O are matched to the perfect film's by the least movement, which also names any vacant site, and a distance from the defect is from the nearest of that site and its H. The O K edge is the absorption of X-rays by one O's 1s electron, in the dipole approximation, as the mean of three polarisations. The cell is made self-consistent, without spin, with a whole 1s electron or half of one taken from that O and from the cell, in the meta-GGA r²SCAN or LAK. With that density held, the empty levels are found at four special k-points. A line's energy is its level, plus the cost in total energy of the whole hole in the same functional, plus one constant for each method, which puts crystalline ZnO's highest peak at 537.6 eV, the median of seven published spectra, which span 1.1 eV. Lines are Gaussians, 1 eV wide at half height, and there are no vibrations or excitations of a second electron. Everything is for 528 to 548 eV. The edge is where the cross-section first reaches 0.25 Mb, the mean energy is weighted by it, and a peak is a maximum that stands out by 3% of the highest. An initial-state shift is the depth of r²SCAN's 1s level with no hole, less the mean in the perfect cell. For that, the levels of the half of the atoms that lie furthest from the defect are aligned with the perfect cell's. The O is the hydroxyl's, or at a vacancy the one within 4 Å whose level the vacancy changes most, up or down. It's compared with the O at the same site of the perfect film. A film's spectrum would be the mean over all its O. The initial-state shifts aren't corrected for the charged defect's periodic images or background. In, Ga and Zn count as bonded to O within 2.65, 2.35 and 2.5 Å, and to H within 2.45, 2.2 and 2.25, and H to O within 1.3.", "film's_making": "The film is modelled by 7 cubic, periodic and stoichiometric cells of 174 atoms, with no surface and no hydrogen of their own. A learned potential cooled each from a melt, at 30 K/ps from 1,900 to 700 K, at no pressure. Most compositions were cooled more slowly, but those like this one then tend to crystallise. 1 more of this film's cells was dropped for beginning to crystallise. r²SCAN relaxed the cells to zero pressure, though a cube keeps a shear stress of about 1 GPa, and aged them: it put a vacancy (neutral, and +2) or a proton at each O, or a hydride beside each metal atom, relaxed, undid that and relaxed again, and kept any form that was over 0.04 eV lower with no O–O or metal–metal bond. A wider search can still find lower ones. A sputtered or ALD film isn't made so, and its structure may differ.", "known_errors": "At three sites in r²SCAN with a whole hole, a 3×3×3 mesh in place of the four k-points changed the cross-section by 1% on average, and moved the edge and peaks by at most 0.1 eV, though a faint peak can come or go. No larger cell was tried, and no second code has repeated a spectrum.", "lab_check": "Six measured peaks of crystalline β-Ga₂O₃, In₂O₃ and Mg(OH)₂ were compared with our nearest ones. On the scale that we had fixed beforehand, from the highest peaks of ZnO and MgO, r²SCAN's with a whole hole were 1.0 eV off on average, or 30% of the peaks' spacing, which misses our bar of 15%. That matched different peaks of MgO, so after seeing the spectra we set the scale here on ZnO alone. On it the miss is 0.5 eV (15%) with a whole hole in either functional, which is no fresh test. Half a hole does as well on the oxides, but gives no separate first peak in the hydroxide. The heights weren't checked, and we found no measured spectrum of a film like these or of a defect.", "series": "O K edges: added H atoms in amorphous In–Zn oxide (In:Zn = 5:1)", "cell": {"name": "cell 7, site 89", "atoms_with_no_defect": "In60 Zn12 O102", "side_Å": 13.26, "film's_density_g/cm³": 6.63}, "charge": "+1", "hydrogen_is": "a hydroxyl", "atoms_within_4_Å_of_the_defect_or_described_below,_by_their_numbers_in_this_cell,_xyz_in_Å": "H 174: 0.00 0.00 0.00; O 103: 0.60 0.09 -0.83; O 128: -0.77 -0.32 1.29; Zn 70: 2.40 0.50 -0.12; Zn 62: 0.80 -1.95 -1.37; In 18: 0.09 -2.26 1.46; In 25: -2.46 0.83 0.74; O 142: -1.75 1.80 -1.09; In 48: -0.45 0.76 -2.66; O 127: -0.85 2.27 1.42; O 94: -0.92 -2.69 -0.49; In 44: -0.01 2.99 -0.41; O 144: 1.81 -2.40 0.25; In 17: -0.21 0.97 2.93; O 147: 2.02 2.47 0.24; O 89: 0.86 -1.06 3.21; O 166: -1.38 -1.13 -3.10; O 164: -3.54 -0.59 -0.20; O 85: 0.57 2.67 -2.37; O 159: 1.43 -1.26 -3.14; O 149: 3.40 -0.17 1.38; In 54: -2.75 -2.03 -1.52", "O": "atom 103", "is": "a hydroxyl's O", "neighbours_(and_how_many_O_each_metal_has)": "Zn at 1.98 Å (4 O), Zn at 2.12 Å (5 O), In at 2.21 Å (6 O); H at 1.026 Å", "from_the_defect_Å": 1.03, "in_the_perfect_film": "Zn at 1.92 Å (4 O), Zn at 2.07 Å (5 O), In at 2.08 Å (5 O)", "moved_from_there_Å": 0.25, "initial-state_shift_in_r²SCAN_eV": 0.59, "of_which_the_change_from_the_perfect_film_eV": 0.83, "absorption_in_the_perfect_film": {"cross-section_in_Mb_at_every_0.5_eV_from_528_eV": {"r²SCAN, whole hole": "0.00 0.00 0.00 0.01 0.04 0.10 0.20 0.31 0.45 0.61 0.74 0.81 0.92 1.06 0.96 0.75 0.66 0.64 0.63 0.62 0.59 0.53 0.51 0.52 0.54 0.53 0.46 0.42 0.44 0.44 0.38 0.31 0.27 0.27 0.28 0.31 0.33 0.36 0.37 0.37 0.39", "r²SCAN, half a hole": "0.00 0.00 0.01 0.04 0.09 0.15 0.23 0.34 0.48 0.60 0.67 0.76 0.99 1.18 1.08 0.89 0.83 0.81 0.82 0.80 0.72 0.67 0.67 0.69 0.69 0.62 0.56 0.55 0.54 0.50 0.44 0.37 0.33 0.33 0.33 0.35 0.38 0.41 0.41 0.43 0.42", "LAK, whole hole": "0.00 0.00 0.00 0.01 0.05 0.11 0.20 0.31 0.46 0.63 0.77 0.84 0.92 1.02 0.90 0.73 0.64 0.61 0.59 0.58 0.55 0.50 0.49 0.50 0.52 0.51 0.45 0.41 0.43 0.43 0.37 0.30 0.26 0.26 0.27 0.30 0.32 0.35 0.36 0.36 0.38"}, "peaks_in_eV_(and_Mb)": {"r²SCAN, whole hole": "534.5 (1.06)", "r²SCAN, half a hole": "534.6 (1.19)", "LAK, whole hole": "534.5 (1.02), 540.2 (0.52)"}, "edge_eV": {"r²SCAN, whole hole": 531.23, "r²SCAN, half a hole": 531.09, "LAK, whole hole": 531.23}, "mean_energy_eV": {"r²SCAN, whole hole": 538.17, "r²SCAN, half a hole": 538.29, "LAK, whole hole": 538.11}}, "absorption_with_the_defect": {"cross-section_in_Mb_at_every_0.5_eV_from_528_eV": {"r²SCAN, whole hole": "0.00 0.00 0.00 0.00 0.00 0.00 0.00 0.02 0.04 0.09 0.17 0.28 0.41 0.55 0.67 0.74 0.83 0.92 0.91 0.87 0.88 0.90 0.93 1.05 1.24 1.29 1.11 0.91 0.72 0.55 0.43 0.35 0.34 0.34 0.30 0.26 0.24 0.28 0.32 0.33 0.34", "r²SCAN, half a hole": "0.00 0.00 0.00 0.00 0.00 0.01 0.02 0.04 0.08 0.13 0.19 0.28 0.37 0.47 0.57 0.71 0.83 0.84 0.78 0.80 0.86 0.85 0.80 0.80 0.93 1.07 1.30 1.56 1.50 1.15 0.77 0.56 0.52 0.48 0.39 0.33 0.34 0.37 0.38 0.39 0.40", "LAK, whole hole": "0.00 0.00 0.00 0.00 0.00 0.00 0.00 0.02 0.04 0.09 0.15 0.26 0.39 0.54 0.68 0.74 0.80 0.89 0.91 0.90 0.89 0.89 0.91 1.03 1.20 1.24 1.08 0.86 0.70 0.57 0.45 0.36 0.33 0.33 0.30 0.26 0.24 0.28 0.32 0.32 0.33"}, "peaks_in_eV_(and_Mb)": {"r²SCAN, whole hole": "536.7 (0.92), 540.3 (1.30)", "r²SCAN, half a hole": "536.3 (0.85), 538.1 (0.87), 541.7 (1.59)", "LAK, whole hole": "540.3 (1.25)"}, "edge_eV": {"r²SCAN, whole hole": 533.39, "r²SCAN, half a hole": 533.34, "LAK, whole hole": 533.46}, "mean_energy_eV": {"r²SCAN, whole hole": 539.56, "r²SCAN, half a hole": 540.14, "LAK, whole hole": 539.56}}, "change_from_the_perfect_film_eV": {"edge": {"r²SCAN, whole hole": 2.16, "r²SCAN, half a hole": 2.25, "LAK, whole hole": 2.23}, "mean energy": {"r²SCAN, whole hole": 1.38, "r²SCAN, half a hole": 1.85, "LAK, whole hole": 1.45}}, "run_times": ["r²SCAN ground state, with core levels and field gradients, in VASP, 2 runs (174 to 175 atoms): 468 to 497 s each on 16 vCPUs (Intel Xeon).", "r²SCAN single point with a core hole, and its absorption at that density, in VASP, 2 runs (174 to 175 atoms): 2,574 to 2,687 s each on 16 vCPUs (Intel Xeon).", "r²SCAN single point with half a core hole, and its absorption at that density, in VASP, 2 runs (174 to 175 atoms): 4,064 to 4,715 s each on 16 vCPUs (AMD EPYC).", "LAK single point with a core hole, and its absorption at that density, in VASP, 2 runs (174 to 175 atoms): 1,806 to 2,812 s each on 16 vCPUs (Intel Xeon).", "LAK ground state, with core levels and field gradients, in VASP, 2 runs (174 to 175 atoms): 788 to 1,056 s each on 16 vCPUs (AMD EPYC, Intel Xeon)."]}